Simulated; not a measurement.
{"formula": "NiCN2", "space_group": "P6_3/mmc", "property": "surface energy and band edges", "of": {"face": "(1 0 -1 1)", "termination": "half a plane of Ni, with N at 0.74 Å beneath it as cut"}, "method": {"name": "r²SCAN on a slab, with HSE06 for the band edges that are marked so", "program": "dft"}, "notes": ["The cut leaves half of one plane on each side, and a face that ends in a whole plane can have very different values.", "The cut breaks 16.6 Ni–N (2.11 Å) bonds per nm², for the two new faces together.", "The slab is bare and stoichiometric. A learned potential (PET-OMat) chose its cut and starting positions, from which r²SCAN relaxed it, with its middle held.", "The remaining notes are on the crystal's structure and ground state.", "A non-collinear magnetic order, of which none was calculated, may be lower.", "r²SCAN can choose the wrong magnetic order, or give one to a crystal that really has none."], "caution": "Some of these results are doubtful; see the notes after them.", "values": {"surface_energy_J_per_m2": null, "ionisation_energy_eV": null, "electron_affinity_eV": null}, "structure": {"cell": {"a": 3.13, "c": 9.236}, "sites": [["Ni", "2a", 0, 0, 0], ["C", "2c", "1/3", "2/3", 0.25], ["N", "4f", "1/3", "2/3", 0.1172]], "relaxed_in": "r²SCAN", "starting_structure": "a measured one from the Crystallography Open Database", "slab": {"atoms": 96, "thickness_A": 15.6, "surface_cell": {"a": 3.13, "b": 19.25, "gamma": 90.0}}}, "ground_state": {"method": "r²SCAN", "program": "dft", "energy_above_hull_meV_per_atom": 48, "magnetic_order": "antiferromagnetic"}, "notes_on_the_results": {"notes": ["The slab, or the cell that it's set against, may not have kept the crystal's state of spins and orbitals, since the slab has under a quarter of that cell's gap. So its figures are unreliable, and none is given as a value.", "The remaining notes are on the crystal's structure and ground state.", "Without a U, the gap in r²SCAN of a compound with moments on an open d shell can be several times too narrow."], "on_the_method": {"known_error": "None applies, since it gives no value."}}, "run_times": {"this_property": ["The learned potential PET-OMat, first guess at the structure, which DFT may not use (8 atoms): 11 s on 4 vCPUs (AMD EPYC).", "The learned potential PET-OMat, screening and relaxations of candidate slabs, 3 runs (at most 96 atoms): from 79 s (1 face) to 4.2 min (13 faces) on 16 vCPUs (Intel Xeon), summing to 8.5 min.", "r²SCAN relaxation in a fixed cell, 8 runs (spin-polarised, cell with vacuum): from 17 s (32 atoms, 12 k-points, 5 steps) to 6.1 min (96 atoms, 24 k-points, 10 steps) on 16 vCPUs (AMD EPYC), summing to 14 min.", "r²SCAN single point, 14 runs (spin-polarised): from 12 s (32 atoms, 21 k-points, cell with vacuum) to 8.2 min (96 atoms, 54 k-points, cell with vacuum) on 16 vCPUs, summing to 24 min.", "r²SCAN single point, 3 runs (spin-polarised): from 15 s (8 atoms, 189 k-points) to 38 s (16 atoms, 234 k-points) on 4 vCPUs (AMD EPYC), summing to 81 s.", "r²SCAN single point with band energies, 2 runs (bands at 23 k-points, spin-polarised, cell with vacuum): 65 s (48 atoms, 21 k-points) and 2.8 min (64 atoms, 108 k-points) on 16 vCPUs (AMD EPYC).", "r²SCAN single point with band energies (8 atoms, 147 k-points, bands at 1 k-point, spin-polarised): 6 s on 4 vCPUs (AMD EPYC).", "HSE06 single point with band energies (8 atoms, 147 k-points, bands at 4 k-points, spin-polarised): 21 s on 16 vCPUs (AMD EPYC).", "HSE06 single point, 3 runs (spin-polarised, cell with vacuum): from 88 s (32 atoms, 8 k-points) to 18 min (64 atoms, 14 k-points) on 16 vCPUs (AMD EPYC), summing to 23 min.", "Together these used 20 vCPU-hours.", "These runs were for 4 cuts of its faces together."]}}